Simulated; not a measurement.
{"formula": "Ba2NiZn3Ge4", "space_group": "P-4m2", "property": "relaxed structure and formation energy", "method": {"name": "r²SCAN", "program": "dft", "known_error": "On alloys and other crystals with few anions or none in our tests, it missed measured formation enthalpies by 0.05 eV per atom and volumes by 1.5% on average. Its competing phases and elements may have used any of our builds. Put on one zero, their energies agreed within 0.13 meV per atom in nine of ten, but about one magnetic run in fifty ended in another state."}, "notes": ["A learned potential took the relaxation's first steps, and DFT finished it. No distortion of lower symmetry was looked for, except any that an order of spins or orbitals brings, so the crystal may be unstable against one.", "The hull is built from a list of measured and predicted phases of these elements, in the same method. Most of those were relaxed by a learned potential and then loosely by DFT, which in a few left the potential's cell as it was.", "In our tests the cohesive energies of 22 transition metals missed by 0.4 eV per atom on average, and a compound carries its elements' errors in proportion.", "The states at the Fermi level are averaged over about 0.1 eV.", "A label such as Zn1 counts that element's sites, in the structure's order.", "Our list of phases has no other structure of this formula, so none was compared."], "values": {"formation_energy_eV_per_atom": -0.382, "energy_above_hull_meV_per_atom": 83, "cohesive_energy_eV_per_atom": 3.25, "band_gap_eV": 0.0, "states_at_fermi_level_per_eV_per_atom": 0.43, "unenhanced_sommerfeld_coefficient_mJ_per_K2_per_mol_of_atoms": 1.01, "density_g_per_cm3": 6.51, "volume_Å3_per_atom": 20.9, "magnetic_order": "none", "dimensions_of_bonding": 3, "is_polar": false, "nearest_neighbours_Å": {"Ni–Ge": 2.53, "Zn–Ge": 2.53, "Ba–Ni": 3.4}, "neighbours": {"Ba": "2 Ni at 3.40 Å, 6 Zn (2 at 3.40 and 4 at 3.41 Å) and 8 Ge (4 at 3.43 and 4 at 3.49 Å) [1 more Ge at 3.78 Å]", "Ni": "4 Ge at 2.53 Å, 4 Zn at 3.15 Å and 4 Ba at 3.40 Å", "Zn1": "4 Ge at 2.53 Å, 4 Ni at 3.15 Å and 4 Ba at 3.40 Å", "Zn2": "5 Ge (4 at 2.63 and 1 at 2.66 Å) and 4 Ba at 3.41 Å", "Ge1 and Ge2": "4 Zn at 2.63 Å, 4 Ge at 3.15 Å and 4 Ba at 3.49 Å [distorted cuboctahedron]", "Ge3": "2 Ni at 2.53 Å, 3 Zn (2 at 2.53 and 1 at 2.66 Å) and 4 Ba at 3.43 Å [1 more Ba at 3.78 Å]"}, "lowest_mixture_of_other_formulas": [{"formula": "BaZn2Ge2", "space_group": "I4/mmm", "share_of_atoms": 0.75, "formation_energy_eV_per_atom": -0.446, "structure_is_from": "the Materials Project"}, {"formula": "BaNi2Ge2", "space_group": "Cmcm", "share_of_atoms": 0.25, "formation_energy_eV_per_atom": -0.522, "structure_is_by_analogy": true}], "energy_above_that_mixture_meV_per_atom": 83}, "structure": {"cell": {"a": 4.459, "c": 10.513}, "sites": [["Ba", "2g", 0, 0.5, 0.2444], ["Ni", "1a", 0, 0, 0], ["Zn", "1b", 0.5, 0.5, 0], ["Zn", "2g", 0, 0.5, 0.6323], ["Ge", "1c", 0.5, 0.5, 0.5], ["Ge", "1d", 0, 0, 0.5], ["Ge", "2g", 0, 0.5, 0.8852]], "relaxed_in": "r²SCAN", "before_relaxation": {"source": "a calculated one from the Alexandria database", "space_group": "P-4m2", "cell": {"a": 4.485, "c": 10.716}, "sites": [["Ba", "2g", 0, 0.5, 0.2442], ["Ni", "1a", 0, 0, 0], ["Zn", "1b", 0.5, 0.5, 0], ["Zn", "2g", 0, 0.5, 0.6344], ["Ge", "1c", 0.5, 0.5, 0.5], ["Ge", "1d", 0, 0, 0.5], ["Ge", "2g", 0, 0.5, 0.8848]]}}, "notes_on_the_results": {"notes": ["The formation energy is relative to bcc Ba, ferromagnetic fcc Ni, hcp Zn and diamond Ge.", "No lower state came from starting with parallel or opposed spins."]}, "run_times": {"relaxation_and_ground_state": ["The learned potential PET-OMat, first guess at the structure, which DFT may not use (10 atoms): 8 s on 4 vCPUs (AMD EPYC).", "r²SCAN single point, 8 runs: from 12 s (10 atoms, 144 k-points, light settings) to 44 s (20 atoms, 72 k-points, spin-polarised, light settings) on 4 vCPUs (Intel Xeon), summing to 3.3 min.", "r²SCAN single point (20 atoms, 72 k-points, spin-polarised, light settings): 24 s on 16 vCPUs (AMD EPYC).", "r²SCAN relaxation (10 atoms, 196 k-points, 6 steps): 14 s on 16 vCPUs (AMD EPYC).", "r²SCAN single point with band energies (10 atoms, 256 k-points, bands at 121 k-points): 18 s on 16 vCPUs (AMD EPYC).", "Together these used 29 vCPU-minutes."]}}